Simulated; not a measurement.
{"formula": "FrRbBr2", "space_group": "R-3m", "property": "band gap", "method": {"name": "HSE06, without phonons or spin–orbit coupling, but for the values that name the coupling", "program": "dft"}, "notes": ["The change that spin–orbit coupling makes to the gap is from HSE06 made self-consistent with it.", "The remaining notes are on the crystal's structure and ground state.", "Rough estimates, from structures that learned potentials relaxed, put some other structures of this formula higher, and DFT didn't calculate them.", "Nearly all the compounds of Fr from which the hull is built are copies of like elements' compounds, so a missing competing phase is likelier than usual."], "values": {"band_gap_eV": 5.22, "gap_type": "direct", "valence_top_at": "Γ", "conduction_bottom_at": "Γ", "least_direct_gap_eV": 5.22, "band_gap_with_spin_orbit_eV": 5.01, "least_direct_gap_with_spin_orbit_eV": 5.01}, "structure": {"cell": {"a": 4.989, "c": 24.927}, "sites": [["Fr", "3a", 0, 0, 0], ["Rb", "3b", 0, 0, 0.5], ["Br", "6c", 0, 0, 0.2426]], "relaxed_in": "r²SCAN+rVV10", "starting_structure": "a guess, made by putting other elements into another crystal's structure, with its cell estimated from like compounds, by learned potentials and a fit to DFT's volumes"}, "ground_state": {"method": "r²SCAN+rVV10", "program": "dft", "energy_above_hull_meV_per_atom": 34, "band_gap_eV": 4.54, "band_gap_with_spin_orbit_eV": 4.36, "magnetic_order": "none"}, "notes_on_the_results": {"on_the_method": {"known_error": "In our tests on ten ionic halides to which it gave 4 to 6 eV, HSE06 was 1.1 to 2.6 eV narrower than the measured band gap."}}, "run_times": {"this_property": ["HSE06 single point, 2 runs (4 atoms): 7 s (25 k-points) and 10 s (32 k-points) on 16 vCPUs (Intel Xeon).", "HSE06+SOC single point (4 atoms, 25 k-points): 76 s on 16 vCPUs (Intel Xeon).", "Together these used 25 vCPU-minutes."]}}